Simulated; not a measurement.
{"formula": "Co4Ga", "space_group": "I4/m", "property": "relaxed structure and formation energy", "method": {"name": "r²SCAN", "program": "dft", "known_error": "On magnetic metals in our tests, it missed measured formation enthalpies by 0.08 eV per atom and volumes by 2% on average. Its competing phases and elements may have used one too. Put on one zero, their energies agreed within 0.13 meV per atom in nine of ten, but about one magnetic run in fifty ended in another state."}, "notes": ["A learned potential took the relaxation's first steps, and DFT finished it. No distortion of lower symmetry was looked for, except any that an order of spins or orbitals brings, so the crystal may be unstable against one.", "The hull is built from a list of measured and predicted phases of these elements, in the same method. Most of those were relaxed by a learned potential and then loosely by DFT, which in a few left the potential's cell as it was.", "In our tests the cohesive energies of 22 transition metals missed by 0.4 eV per atom on average, and a compound carries its elements' errors in proportion.", "The states at the Fermi level are averaged over about 0.1 eV.", "The formation energy is relative to ferromagnetic fcc Co (lower in r²SCAN than its usual form) and α-Ga.", "r²SCAN puts the magnetic metals Cr, Fe and Co too low in energy beside many of their compounds, so one that has been made can seem unstable, most of all where that element is among its competing phases. In our tests, the formation energies of CoSb, Co₂P, Zr₂Co, HfCo₂, FeGe, FeSi and Cr₃Si lay about 0.1 to 0.2 eV per atom above measured ones, but those of Pt's alloys with Cr or Fe (CrPt₃, FePt, FePt₃ and Fe₃Pt) lay about as far below.", "r²SCAN can give a metal moments that are too large, or that the real one lacks, and can choose the wrong order."], "structure": {"cell": {"a": 5.612, "c": 3.616}, "sites": [["Co", "8h", 0.1959, 0.4032, 0], ["Ga", "2a", 0, 0, 0]], "relaxed_in": "r²SCAN", "before_relaxation": {"source": "a guess, made by putting other elements into a known structure and scaling its cell", "space_group": "I4/m", "cell": {"a": 5.617, "c": 3.616}, "sites": [["Co", "8h", 0.1971, 0.4007, 0], ["Ga", "2a", 0, 0, 0]]}}, "values": {"formation_energy_eV_per_atom": -0.032, "energy_above_hull_meV_per_atom": 44, "cohesive_energy_eV_per_atom": 4.38, "band_gap_eV": 0.0, "states_at_fermi_level_per_eV_per_atom": 0.68, "unenhanced_sommerfeld_coefficient_mJ_per_K2_per_mol_of_atoms": 1.61, "density_g_per_cm3": 8.91, "volume_Å3_per_atom": 11.39, "magnetic_order": "ferromagnetic", "kind_of_order_is_decided_in_this_method": true, "net_moment_μB_per_formula_unit": 6.71, "dimensions_of_bonding": 3, "is_polar": false, "nearest_neighbours_Å": {"Co–Co": 2.45, "Co–Ga": 2.52}, "neighbours": {"Co": "9 Co at 2.45 to 2.57 Å and 3 Ga (1 at 2.52 and 2 at 2.55 Å) [cuboctahedron]", "Ga": "12 Co (4 at 2.52 and 8 at 2.55 Å) [cuboctahedron]"}, "shortest_distances_of_other_pairs_Å": {"Ga–Ga": 3.62}, "lowest_mixture_of_other_formulas": [{"formula": "Co", "share_of_atoms": 0.6}, {"formula": "CoGa", "space_group": "Pm-3m", "share_of_atoms": 0.4, "formation_energy_eV_per_atom": -0.189, "structure_is_from": "the Materials Project"}], "energy_above_that_mixture_meV_per_atom": 44}, "notes_on_the_results": {"notes": ["Another structure of this formula, one from Alexandria in space group P-1, lies 8 meV per atom above the crystal."]}, "run_times": {"relaxation_and_ground_state": ["The learned potential PET-OMat, first guess at the structure, which DFT may not use (5 atoms): 8 s on 4 vCPUs (Intel Xeon).", "r²SCAN single point, 8 runs: from 6 s (5 atoms, 160 k-points, spin-polarised) to 39 s (5 atoms, 2,048 k-points, spin-polarised) on 4 vCPUs (AMD EPYC), summing to 2.9 min.", "r²SCAN single point, 6 runs (spin-polarised): from 9 s (10 atoms, 384 k-points, light settings) to 22 s (10 atoms, 810 k-points) on 16 vCPUs (AMD EPYC), summing to 82 s.", "r²SCAN relaxation, 5 runs (spin-polarised): from 14 s (5 atoms, 768 k-points, 7 steps) to 32 s (10 atoms, 320 k-points, 11 steps) on 16 vCPUs (AMD EPYC), summing to 2.1 min.", "r²SCAN single point with band energies (5 atoms, 2,048 k-points, bands at 537 k-points, spin-polarised): 23 s on 16 vCPUs (AMD EPYC).", "Together these used 74 vCPU-minutes."]}}